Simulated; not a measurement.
{"formula": "Sr8Ge3N4", "space_group": "Cc", "property": "effective masses", "method": {"name": "r²SCAN+rVV10 without spin–orbit coupling or phonons, as the bare bands' conductivity masses, averaged over each edge's carriers at 300 K", "program": "The DFT code and BoltzTraP2 26.3.1", "known_error": "In our tests against HSE06 with spin–orbit coupling, r²SCAN's mean masses were 8% off for the electrons of 12 semiconductors and 13% off for the holes of nine, which were mostly too light."}, "notes": ["A carrier's mass is the harmonic mean over directions.", "The distance to the next band is the least at one k-point, among the states within 0.1 eV of the edge."], "caution": "The crystal's structure or ground state is in some doubt; see the notes after the results.", "structure": {"cell": {"a": 10.058, "b": 17.043, "c": 9.993, "beta": 117.89}, "sites": [["Sr", "4a", 0, 0.0215, 0], ["Sr", "4a", 0.0179, 0.2056, 0.5859], ["Sr", "4a", 0.0637, 0.3927, 0.405], ["Sr", "4a", 0.0781, 0.2393, 0.9593], ["Sr", "4a", 0.2352, 0.43, 0.1575], ["Sr", "4a", 0.2976, 0.1179, 0.4703], ["Sr", "4a", 0.3859, 0.0859, 0.1735], ["Sr", "4a", 0.3938, 0.2964, 0.6782], ["Ge", "4a", 0.2191, 0.0633, 0.8121], ["Ge", "4a", 0.2183, 0.279, 0.3119], ["Ge", "4a", 0.2295, 0.3996, 0.825], ["N", "4a", 0.0483, 0.33, 0.1527], ["N", "4a", 0.1422, 0.2405, 0.4422], ["N", "4a", 0.2972, 0.2012, 0.2401], ["N", "4a", 0.3588, 0.3578, 0.4214]], "relaxed_in": "r²SCAN+rVV10", "starting_structure": "a calculated one from the Open Quantum Materials Database"}, "values": {"electron_mass_mₑ": 0.18, "electron_masses_by_direction_mₑ": {"at 2° from the normal to the bc plane": 0.15, "along b": 0.19, "at 2° from c": 0.21}, "electron_density_of_states_mass_mₑ": 0.17, "effective_density_of_conduction_states_at_300_K_per_cm3": 1.8e+18, "conduction_bottom_at": "Γ", "distance_to_the_next_conduction_band_eV": 0.68, "hole_mass_mₑ": 0.98, "hole_masses_by_direction_mₑ": {"at 7° from [101]": 0.37, "at 8° from [10−1]": 4.6, "along b": 6.3}, "hole_density_of_states_mass_mₑ": 1.8, "effective_density_of_valence_states_at_300_K_per_cm3": 6.3e+19, "valence_top_at": "Γ", "distance_to_the_next_valence_band_eV": 0.01}, "ground_state": {"method": "r²SCAN+rVV10", "program": "dft", "energy_above_hull_meV_per_atom": 0, "magnetic_order": "none"}, "notes_on_the_results": {"notes": ["The remaining notes are on the crystal's structure and ground state.", "At its size, the gap in r²SCAN+rVV10 is typically 20 to 40% too narrow, by our tests, and can be under half the real one."]}, "run_times": {"this_property": ["r²SCAN+rVV10 single point with band energies, 6 runs (30 atoms, 36 k-points): from 40 s (bands at 30 k-points) to 2.4 min (bands at 320 k-points) on 16 vCPUs, summing to 10 min.", "BoltzTraP2, band interpolation and Boltzmann transport (30 atoms, 7 bands, 597 irreducible k-points): 17 s on 4 vCPUs (AMD EPYC).", "Together these used 2.8 vCPU-hours."]}}